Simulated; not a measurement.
{"formula": "Cu2ScSe3", "space_group": "C2/m", "property": "optical response and colour of a metal", "method": {"name": "r²SCAN", "program": "dft", "known_error": "In our tests on 21 metals, its reflectance near 633 nm missed the measured one by 4 percentage points in the median, but by 19 to 28 in copper, TiN and AuAl₂, and in an earlier test by 38 in VN."}, "notes": ["The spectrum is that of independent particles, without local fields or spin–orbit coupling. The free electrons' damping isn't calculated, but taken as 0.1 eV. The transitions between bands are smeared by 0.1 eV, and their lifetimes, which would smooth peaks and dips, are left out.", "A reflectance is a flat surface's at normal incidence, and the colour is that of its mirror reflection in daylight. They and ε are means over polarisations. The film is free-standing and has that mean ε, and the sunlight is AM1.5G. The sphere is far smaller than the wavelength, and a value for a range is a mean over photon energy.", "r²SCAN puts the filled d bands of Cu too high, so any transitions from them begin too low, in a true metal by some tenths of an eV.", "The lowest plasmon is taken as the first energy at which ε₁ rises through zero with an ε₂ under 2, or under 5 if that zero is sharp. The strongest peak of energy loss can lie far higher. Over 8 eV ε₁ often grazes zero, so the plasmon can be many eV wide, and another zero could have counted. Its energy hasn't been tested against measurement."], "structure": {"cell": {"a": 19.442, "b": 3.809, "c": 6.838, "beta": 96.58}, "sites": [["Cu", "4i", 0.0437, 0, 0.1684], ["Cu", "4i", 0.2918, 0, 0.5698], ["Sc", "4i", 0.3468, 0, 0.9661], ["Se", "4i", 0.0818, 0, 0.8412], ["Se", "4i", 0.2464, 0, 0.2267], ["Se", "4i", 0.4141, 0, 0.6439]], "relaxed_in": "r²SCAN", "starting_structure": "a calculated one from the Alexandria database"}, "values": {"unscreened_plasma_energy_of_free_electrons_eV": 2.25, "least_unscreened_plasma_energy_over_polarisations_eV": 1.56, "polarisation_of_plasmon_and_onset": "in the direction in which the crystal conducts best", "lowest_plasmon_eV": 17.48, "interband_onset_eV": null, "reflectance_percent": {"450 nm": 33, "550 nm": 27, "633 nm": 25, "650 nm": 25}, "permittivity_at_633_nm": {"ε1": 6.5, "ε2": 3.6}, "interband_ε2": {"0.5 eV": 27, "0.75 eV": 11, "1 eV": 3.9, "1.25 eV": 2.4, "1.5 eV": 2.3, "2 eV": 3.4, "3 eV": 6.6, "5 eV": 5.2}, "colour_CIELAB": {"L*": 59, "a*": -1, "b*": -8, "C*": 8}, "sunlight_absorbed_by_an_opaque_piece_percent": 68, "daylight_through_a_10_nm_film_percent": 59, "width_of_hyperbolic_range_eV": 0.0, "absorption_of_a_small_sphere_in_water_um2_per_um3": {"400 to 700 nm": 12, "700 to 1350 nm": 12}, "mean_interband_ε2_from_800_to_2500_nm": 7.6}, "ground_state": {"method": "r²SCAN", "program": "dft", "energy_above_hull_meV_per_atom": 48, "magnetic_order": "none"}, "notes_on_the_results": {"notes": ["The free electrons' plasma energy is 2.25 eV (3.1 along b, 1.8 at 20° from a and 1.6 at 14° from c). The plasmon is given for light polarised in the direction in which the crystal conducts best. That polarisation's ε₁ first rises through zero at 1.27 eV, but with an ε₂ of 3.2 that is too damped to count as a plasmon. With such a loss a zero counts only if its width is under a fifth of its energy, and this one's width is 0.32 eV. The lowest zero that is sharp, or has little loss, is the plasmon at 17.48 eV.", "Up to 8 eV, the mean ε₂ of the transitions between bands has a local peak of 8.5 at 2.7 eV. For light polarised in the direction in which the crystal conducts best, the ε₂ of the transitions between bands is already over 1 at 0.3 eV, the lowest energy that is looked at, so no onset is given. A clear window, in which it stays under 1 just above the plasmon, is looked for only where the plasmon lies under 5 eV.", "Between 0.5 and 5 eV, a small sphere of it in water absorbs with its most prominent peak at 1.14 eV, where its cross-section for each volume is 24 μm² per μm³ and ε is −3.5 + 2.9i for the polarisation that absorbs most. By 5 eV that cross-section has risen further, to 36. The sphere's plasmon needs ε₁ near −3.5 and a small ε₂.", "From 7.68 eV to 8 eV, the highest that is looked at, ε₁ is negative for one polarisation and positive for another, and that is the widest of several such stretches. But to count as hyperbolic it has to be larger in size than ε₂ in both, and no such range is 0.05 eV wide. Within that stretch it comes nearest at 7.84 eV, where ε is −0.46 + 5.7i at 46° from a and 1.9 + 5.5i at 39° from c."]}, "run_times": {"this_property": ["r²SCAN single point with independent-particle optics (12 atoms, 288 k-points, 144-point k-mesh for the optics, 180 bands, k·p interpolation between the k-points): 58 s on 16 vCPUs (AMD EPYC)."]}}